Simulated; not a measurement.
{"formula": "Rb2NaDyF6", "space_group": "Fm-3m", "property": "refractive index and optical absorption", "method": {"name": "r²SCAN by independent particles, moved to HSE06's gap, without excitons, local fields, phonons or spin–orbit coupling", "program": "our DFT code", "known_error": "We have no test with 4f electrons held in the core, and in our tests on 54 other crystals with direct gaps over 1.2 eV, it missed the refractive index measured below the gap by 3% on average."}, "notes": ["The 4f electrons of Dy are held in the core, so every transition from or to them is missing, and the real crystal can absorb light below these onsets.", "The onsets rest on HSE06's gap, which is too narrow in such halides, and leave out excitons, which lower a real edge and so take back part of that error. In our tests on five, that gap lay from 1.5 eV under the measured edge of absorption to 0.3 above it.", "The remaining notes are on the crystal's structure and ground state.", "Dy is calculated as trivalent, with its 4f electrons held in the core, so their moment and levels are left out. Its PAW file is pslibrary's, regenerated with an added f projector that was set by agreement with VASP.", "The gap in r²SCAN is usually too narrow, but the 4f levels that are left out, above all Pr's and Tb's, can really lie inside a wide gap, and make the real one narrower still."], "structure": {"cell": {"a": 8.829}, "sites": [["Rb", "8c", 0.25, 0.25, 0.25], ["Na", "4a", 0, 0, 0], ["Dy", "4b", 0.5, 0.5, 0.5], ["F", "24e", 0.2553, 0, 0]], "relaxed_in": "r²SCAN", "starting_structure": "a calculated one from the Alexandria database"}, "values": {"refractive_index_at_long_wavelengths": 1.44, "electronic_permittivity": 2.07, "refractive_index_at_589_nm": 1.44, "abbe_number": 99, "onset_of_direct_absorption_at_1_per_μm_eV": 8.9, "onset_above_band_gap_eV": 0.09, "onset_of_direct_absorption_at_10_per_μm_eV": 9.81, "direct_absorption_at_589_nm_per_μm": 0, "efficiency_of_an_ideal_solar_cell_0.5_μm_thick_by_direct_absorption_percent": 0.0}, "ground_state": {"method": "r²SCAN", "program": "our DFT code", "energy_above_hull_meV_per_atom": 0, "magnetic_order_without_4f_moments": "none"}, "notes_on_the_results": {"notes": ["Every transition is moved up by 1.25 eV, which makes the least direct gap 8.81 eV, as in HSE06. That is also its band gap.", "The transition across r²SCAN's least direct gap, at Γ, is forbidden or nearly so: its Kane energy 2|p|²/m is under 0.01 eV. The first transition at that point whose mean Kane energy is 1 eV or more lies 0.11 eV higher.", "Up to 16 eV, the mean ε₂, smoothed by 0.1 eV, has peaks of 3.4 at 11.3 eV, 2.8 at 12.2 eV, 0.89 at 13.6 eV and 3.4 at 15.5 eV."]}, "run_times": {"this_property": ["Our DFT code, HSE06 single point with band energies (10 atoms, 3×3×3 k-mesh, bands at 3 k-points): 18 s on 16 vCPUs (Intel Xeon).", "Our DFT code, r²SCAN single point with independent-particle optics (10 atoms, 5×5×5 k-mesh, 88 bands, k·p interpolation between the k-points): 23 s on 4 vCPUs (Intel Xeon).", "Our DFT code, r²SCAN single point with independent-particle optics (10 atoms, 5×5×5 k-mesh, 1 k-point for the optics, 33 empty bands): 8 s on 4 vCPUs (Intel Xeon).", "Together these used 6.9 vCPU-minutes."]}}